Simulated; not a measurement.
{"material": "amorphous Sc₂Si₂O₇ on GaAs", "family": "amorphous insulators on silicon, germanium and other cubic channels", "design": {"channel": "GaAs", "host": "Si", "guest": "Sc", "share": 0.5, "nitrogen": 0}, "what": "one cell of amorphous Sc₂Si₂O₇", "formula": "Sc20O70Si20", "method": "Quenched from the melt with the learned potential PET-MAD, which also gave the vibrations, and relaxed with its cell in r²SCAN (our DFT code). The gap with vibrations is from one snapshot, so its difference from the gap at rest is noisy. A gap is at Γ. It passes over one filled level for every 20 anions, and up to as many empty ones that are spread over fewer than ten atoms. The optical permittivity is from r²SCAN in VASP.", "check_against_measurements": {"summary": "This method failed its check, against internal photoemission from one group on 12 channels and photoemission from seven groups on silicon. Between channels, a change in the insulator's conduction edge over the channel's valence edge was 0.68 eV off (root mean square), where 0.5 was allowed and predicting no change gives 0.70. A change of insulator was 0.69 eV off for electrons, against 0.64, and 0.87 for holes, against 0.92. Without silica, both were about twice as far off as predicting no change. Against internal photoemission, the conduction edges of insulators other than silica lay 0.5 eV too low on silicon, on average, and 0.5 eV too high on germanium. Barriers for holes were 0.7 eV too high on average, and Al₂O₃'s and HfO₂'s on silicon 0.9 to 2.3 eV too high. Nine of the alloy channels weren't compared, SiGe among them. The channel's gap, which the barrier for electrons subtracts, is unchecked, as are the density, the permittivity and the bonds.", "properties": {}}, "caveats": ["By our own rule, a cell is partly crystallised if its cations' strongest Bragg peak is over half a perfect crystal's. Glassy ones have 0.15 to 0.4 of it, and some lie between.", "The hybrid's gaps of these glasses can miss those of real films by about 2 eV either way. Silica's is 9.9 eV against a measured 8.9 (Afanas'ev and Stesmans, 2000)."], "quench_ps": 14.1, "partly_crystallised": false, "density_g_cm3": 2.669, "optical_permittivity_zz": 2.811, "gap_ev": {"r2scan": 4.532, "hse06": 5.86, "dielectric_dependent_pbe0": 7.501, "dielectric_dependent_pbe0_with_vibrations": 7.101}, "cations": {"Sc": {"anions_around": 5.65, "median_bond_angstrom": 2.113}, "Si": {"anions_around": 4.05, "median_bond_angstrom": 1.633}}, "largest_force_left_ev_angstrom": 0.052, "structure_from_learned_potential": {"lattice_angstrom": [[11.821, 0.0, 0.0], [0.0, 11.821, 0.0], [0.0, 0.0, 11.821]], "sites_fractional": [["O", 0.536, 0.486, 0.8809], ["Sc", 0.4928, 0.5102, 0.506], ["O", 0.0814, 0.3594, 0.2596], ["O", 0.8411, 0.8711, 0.8048], ["Sc", 0.0151, 0.811, 0.4763], ["O", 0.5333, 0.9137, 0.7035], ["Sc", 0.9541, 0.5485, 0.9663], ["O", 0.3606, 0.0232, 0.3464], ["O", 0.0642, 0.2102, 0.0835], ["Si", 0.1765, 0.8721, 0.2186], ["O", 0.8667, 0.1174, 0.1715], ["Si", 0.5145, 0.8584, 0.8356], ["O", 0.4908, 0.5017, 0.6742], ["Si", 0.1875, 0.4059, 0.8552], ["O", 0.71, 0.5041, 0.7267], ["O", 0.2692, 0.6468, 0.6781], ["O", 0.4832, 0.1259, 0.7304], ["Si", 0.8425, 0.544, 0.7308], ["Sc", 0.7733, 0.8664, 0.9581], ["O", 0.1138, 0.5524, 0.1599], ["O", 0.2564, 0.2166, 0.271], ["Sc", 0.2048, 0.621, 0.0418], ["Sc", 0.4229, 0.5135, 0.2478], ["O", 0.4635, 0.7374, 0.7843], ["Si", 0.0175, 0.4708, 0.2076], ["O", 0.3114, 0.7665, 0.511], ["O", 0.204, 0.0847, 0.7387], ["O", 0.161, 0.2744, 0.8966], ["Sc", 0.2792, 0.924, 0.4478], ["Si", 0.251, 0.6428, 0.5368], ["O", 0.0099, 0.2414, 0.6978], ["O", 0.7441, 0.239, 0.0226], ["Si", 0.5515, 0.7414, 0.3971], ["O", 0.5072, 0.2378, 0.9208], ["O", 0.6608, 0.9678, 0.2528], ["Si", 0.0026, 0.767, 0.0594], ["O", 0.5499, 0.4424, 0.3508], ["Si", 0.2157, 0.3391, 0.2355], ["O", 0.0184, 0.9807, 0.7279], ["Si", 0.6349, 0.4169, 0.2375], ["O", 0.8727, 0.595, 0.6091], ["Sc", 0.8643, 0.2763, 0.1395], ["Si", 0.4123, 0.7496, 0.1901], ["O", 0.7475, 0.7942, 0.1246], ["O", 0.1187, 0.7767, 0.1359], ["O", 0.4536, 0.6827, 0.308], ["O", 0.2784, 0.6661, 0.8991], ["Si", 0.9285, 0.8693, 0.7025], ["Si", 0.1506, 0.9718, 0.6824], ["O", 0.9332, 0.5164, 0.3047], ["O", 0.1494, 0.4154, 0.7251], ["O", 0.2916, 0.1454, 0.0274], ["O", 0.6644, 0.751, 0.3153], ["Sc", 0.4561, 0.3762, 0.9845], ["O", 0.3662, 0.6375, 0.1245], ["O", 0.9201, 0.6654, 0.1011], ["O", 0.2435, 0.3465, 0.0939], ["O", 0.1187, 0.6507, 0.5015], ["O", 0.9016, 0.1165, 0.9192], ["O", 0.143, 0.9451, 0.5499], ["O", 0.5062, 0.8652, 0.4197], ["O", 0.5949, 0.3184, 0.7332], ["O", 0.9383, 0.4302, 0.0984], ["Sc", 0.0388, 0.1334, 0.8168], ["O", 0.2915, 0.4376, 0.2873], ["O", 0.5229, 0.8191, 0.1523], ["Sc", 0.9683, 0.5584, 0.4762], ["Si", 0.1857, 0.2356, 0.0293], ["Sc", 0.8222, 0.6542, 0.2508], ["O", 0.9159, 0.7156, 0.3836], ["O", 0.8971, 0.8812, 0.5709], ["O", 0.5596, 0.0727, 0.5246], ["O", 0.9431, 0.8857, 0.0411], ["O", 0.6908, 0.1432, 0.8236], ["O", 0.5658, 0.6555, 0.4983], ["Sc", 0.3701, 0.8179, 0.6639], ["Si", 0.0234, 0.3729, 0.6732], ["Sc", 0.3899, 0.5848, 0.805], ["Si", 0.4922, 0.0291, 0.6323], ["O", 0.1171, 0.4969, 0.9298], ["O", 0.7082, 0.2999, 0.2317], ["O", 0.1185, 0.0338, 0.9402], ["O", 0.8557, 0.6101, 0.8511], ["O", 0.1564, 0.9967, 0.1716], ["O", 0.3122, 0.8402, 0.2059], ["O", 0.7177, 0.0255, 0.0109], ["O", 0.7109, 0.5286, 0.2229], ["O", 0.5129, 0.1241, 0.2136], ["Sc", 0.5291, 0.0257, 0.366], ["Sc", 0.3409, 0.0994, 0.1991], ["Sc", 0.0082, 0.0485, 0.0763], ["Si", 0.7673, 0.1328, 0.9374], ["O", 0.0156, 0.4159, 0.5459], ["O", 0.6214, 0.834, 0.9092], ["O", 0.06, 0.7043, 0.9494], ["O", 0.3215, 0.4311, 0.8779], ["O", 0.0212, 0.7656, 0.7026], ["O", 0.4119, 0.9309, 0.8898], ["Sc", 0.1485, 0.7179, 0.7947], ["Sc", 0.6786, 0.1178, 0.1595], ["O", 0.2229, 0.8705, 0.7506], ["O", 0.5257, 0.4186, 0.1411], ["Sc", 0.2764, 0.0326, 0.889], ["Si", 0.5692, 0.2041, 0.8036], ["Si", 0.5902, 0.4527, 0.7572], ["Si", 0.651, 0.8398, 0.2052], ["O", 0.3339, 0.5475, 0.4865], ["O", 0.1427, 0.8584, 0.3496], ["O", 0.3677, 0.978, 0.5943], ["O", 0.9294, 0.4366, 0.757]]}, "structure_after_r2scan": {"lattice_angstrom": [[11.433, 0.192, 0.055], [0.192, 12.273, 0.088], [0.055, 0.088, 11.448]], "sites_fractional": [["O", 0.5382, 0.4572, 0.8811], ["Sc", 0.5105, 0.5304, 0.5041], ["O", 0.0979, 0.3939, 0.2438], ["O", 0.8394, 0.8428, 0.8226], ["Sc", 0.012, 0.7995, 0.4932], ["O", 0.5305, 0.9014, 0.7326], ["Sc", 0.9613, 0.5614, 0.9551], ["O", 0.3483, 0.0567, 0.3683], ["O", 0.0456, 0.2241, 0.093], ["Si", 0.1618, 0.8787, 0.2252], ["O", 0.8602, 0.1305, 0.1845], ["Si", 0.5055, 0.8374, 0.8631], ["O", 0.505, 0.486, 0.6666], ["Si", 0.1838, 0.3971, 0.8238], ["O", 0.7198, 0.4265, 0.7244], ["O", 0.2958, 0.6202, 0.66], ["O", 0.4464, 0.0977, 0.7744], ["Si", 0.8446, 0.4889, 0.7126], ["Sc", 0.7727, 0.8592, 0.981], ["O", 0.0814, 0.565, 0.1064], ["O", 0.3121, 0.3045, 0.2751], ["Sc", 0.2255, 0.639, 0.0592], ["Sc", 0.4271, 0.5496, 0.25], ["O", 0.4669, 0.7228, 0.8014], ["Si", 0.0069, 0.4811, 0.1833], ["O", 0.3052, 0.76, 0.4999], ["O", 0.2122, 0.0416, 0.7583], ["O", 0.1476, 0.2765, 0.8811], ["Sc", 0.278, 0.9236, 0.4473], ["Si", 0.2608, 0.6352, 0.518], ["O", 0.0383, 0.2099, 0.6536], ["O", 0.7345, 0.2285, 0.019], ["Si", 0.5405, 0.7665, 0.4204], ["O", 0.4885, 0.2282, 0.9446], ["O", 0.6686, 0.9907, 0.2925], ["Si", 0.0083, 0.7791, 0.0438], ["O", 0.5648, 0.4724, 0.3512], ["Si", 0.2307, 0.3817, 0.1957], ["O", 0.0276, 0.9461, 0.7562], ["Si", 0.6432, 0.4496, 0.2253], ["O", 0.8522, 0.5507, 0.5881], ["Sc", 0.8646, 0.284, 0.1215], ["Si", 0.4207, 0.7866, 0.2026], ["O", 0.7623, 0.8256, 0.164], ["O", 0.1216, 0.7804, 0.1369], ["O", 0.4617, 0.7087, 0.3175], ["O", 0.2847, 0.6331, 0.9032], ["Si", 0.929, 0.8514, 0.7161], ["Si", 0.163, 0.9325, 0.6993], ["O", 0.9269, 0.5298, 0.2859], ["O", 0.1697, 0.3808, 0.6849], ["O", 0.2931, 0.1457, 0.0568], ["O", 0.6666, 0.7769, 0.3537], ["Sc", 0.4331, 0.3721, 0.9943], ["O", 0.3857, 0.686, 0.1241], ["O", 0.9023, 0.6964, 0.0721], ["O", 0.237, 0.337, 0.0619], ["O", 0.1227, 0.6321, 0.4972], ["O", 0.8976, 0.1134, 0.905], ["O", 0.1419, 0.9286, 0.561], ["O", 0.4845, 0.8863, 0.4321], ["O", 0.5504, 0.2877, 0.7316], ["O", 0.9253, 0.4355, 0.0787], ["Sc", 0.0444, 0.1216, 0.7947], ["O", 0.2862, 0.5028, 0.1741], ["O", 0.5312, 0.8619, 0.1805], ["Sc", 0.9708, 0.5449, 0.462], ["Si", 0.1671, 0.2178, 0.0155], ["Sc", 0.8225, 0.6747, 0.249], ["O", 0.9154, 0.7104, 0.391], ["O", 0.8899, 0.8803, 0.5848], ["O", 0.5496, 0.072, 0.5664], ["O", 0.9554, 0.9003, 0.0312], ["O", 0.6694, 0.1267, 0.8272], ["O", 0.5364, 0.6897, 0.5345], ["Sc", 0.3926, 0.7894, 0.6535], ["Si", 0.0433, 0.34, 0.6312], ["Sc", 0.4054, 0.5661, 0.8043], ["Si", 0.4761, 0.0115, 0.6642], ["O", 0.1047, 0.5055, 0.8588], ["O", 0.7257, 0.341, 0.2211], ["O", 0.1283, 0.0914, 0.9548], ["O", 0.8549, 0.5627, 0.8273], ["O", 0.1237, 0.9959, 0.1786], ["O", 0.3075, 0.8649, 0.2304], ["O", 0.7214, 0.022, 0.0226], ["O", 0.7009, 0.5668, 0.2066], ["O", 0.5244, 0.1503, 0.2477], ["Sc", 0.5241, 0.0471, 0.3972], ["Sc", 0.354, 0.1543, 0.2292], ["Sc", 0.9936, 0.0592, 0.082], ["Si", 0.7602, 0.1234, 0.9356], ["O", 0.0279, 0.3959, 0.505], ["O", 0.615, 0.8181, 0.9433], ["O", 0.0726, 0.7156, 0.9364], ["O", 0.3204, 0.4182, 0.8572], ["O", 0.0191, 0.745, 0.6902], ["O", 0.3985, 0.9086, 0.9237], ["Sc", 0.152, 0.6748, 0.7819], ["Sc", 0.6868, 0.1217, 0.1715], ["O", 0.2345, 0.8224, 0.7452], ["O", 0.523, 0.4439, 0.1403], ["Sc", 0.306, 0.045, 0.9084], ["Si", 0.5413, 0.1868, 0.8216], ["Si", 0.5868, 0.4116, 0.755], ["Si", 0.6594, 0.8693, 0.2451], ["O", 0.3482, 0.5539, 0.44], ["O", 0.1272, 0.8579, 0.3584], ["O", 0.3624, 0.9545, 0.6099], ["O", 0.9422, 0.3898, 0.7211]]}, "run_times": ["r²SCAN and HSE06 on the channel's crystal in our DFT code (8 atoms): 46 s on 16 vCPUs (Intel Xeon).", "melt, quench and vibrations of the glass with PET-MAD, 6 runs (110 atoms): 1,724 to 2,504 s each on 4 vCPUs (AMD EPYC).", "r²SCAN relaxation of the glass in our DFT code, 6 runs (110 atoms): 144 to 370 s each on 16 vCPUs (AMD EPYC, Intel Xeon).", "levels of the glass in our DFT code, once with HSE06 and twice with dielectric-dependent PBE0, 6 runs (110 atoms): 204 to 1,012 s each on 16 vCPUs (AMD EPYC).", "melt and quench of the insulator on the channel with PET-MAD, 10 runs (243 atoms): 618 to 1,673 s each on 16 vCPUs (AMD EPYC, Intel Xeon).", "r²SCAN relaxation of the stack in our DFT code, 10 runs (243 atoms): 191 to 976 s each on 16 vCPUs (AMD EPYC, Intel Xeon)."]}